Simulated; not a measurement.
{"formula": "Y3BiS2", "space_group": "P-3m1", "property": "relaxed structure and formation energy", "method": {"name": "r²SCAN", "program": "dft", "known_error": "On compounds other than oxides and halides in our tests, it missed measured formation enthalpies by 0.06 eV per atom and volumes by 1.6% on average. Its competing phases and elements may have used any of our builds. Put on one zero, their energies agreed within 0.13 meV per atom in nine of ten, but about one magnetic run in fifty ended in another state."}, "notes": ["A learned potential took the relaxation's first steps, and DFT finished it. No distortion of lower symmetry was looked for, except any that an order of spins or orbitals brings, so the crystal may be unstable against one.", "The values with spin–orbit coupling rest on a further run, with no atom moved. All the others leave it out.", "The hull is built from a list of measured and predicted phases of these elements, in the same method. Most of those were relaxed by a learned potential and then loosely by DFT, which in a few left the potential's cell as it was.", "In our tests the cohesive energies of 22 transition metals missed by 0.4 eV per atom on average, and a compound carries its elements' errors in proportion.", "Without spin–orbit coupling, which lowers free atoms of Tl, Pb, Bi and Po, the cohesive energy is too high.", "The states at the Fermi level are averaged over about 0.1 eV.", "A label such as Y1 counts that element's sites, in the structure's order.", "The formation energy is relative to hcp Y (ferromagnetic in r²SCAN, unlike the real metal; the moments lower that metal by about 40 meV per Y atom), rhombohedral Bi and orthorhombic S₈.", "Our list of phases has no other structure of this formula, so none was compared."], "structure": {"cell": {"a": 4.091, "c": 10.04}, "sites": [["Y", "1a", 0, 0, 0], ["Y", "2d", "1/3", "2/3", 0.3022], ["Bi", "1b", 0, 0, 0.5], ["S", "2d", "1/3", "2/3", 0.8473]], "relaxed_in": "r²SCAN", "before_relaxation": {"source": "a calculated one from the Open Quantum Materials Database", "space_group": "P-3m1", "cell": {"a": 4.091, "c": 10.082}, "sites": [["Y", "1a", 0, 0, 0], ["Y", "2d", "1/3", "2/3", 0.2987], ["Bi", "1b", 0, 0, 0.5], ["S", "2d", "1/3", "2/3", 0.8479]]}}, "values": {"formation_energy_eV_per_atom": -1.818, "energy_above_hull_meV_per_atom": 67, "cohesive_energy_eV_per_atom": 5.24, "band_gap_eV": 0.0, "states_at_fermi_level_per_eV_per_atom": 0.35, "unenhanced_sommerfeld_coefficient_mJ_per_K2_per_mol_of_atoms": 0.82, "density_g_per_cm3": 6.16, "volume_Å3_per_atom": 24.25, "magnetic_order": "none", "formation_energy_with_spin_orbit_eV_per_atom": -1.811, "band_gap_with_spin_orbit_eV": 0.0, "states_at_fermi_level_with_spin_orbit_per_eV_per_atom": 0.34, "dimensions_of_bonding": 3, "is_polar": false, "nearest_neighbours_Å": {"Y–S": 2.8, "Y–Bi": 3.09}, "neighbours": {"Y1": "6 S at 2.82 Å [YS₆ octahedron, angles 87 to 93°]", "Y2": "3 S at 2.80 Å and 3 Bi at 3.09 Å", "Bi": "6 Y at 3.09 Å [octahedron, angles 83 to 97°]", "S": "6 Y (3 at 2.80 and 3 at 2.82 Å) [SY₆ octahedron, angles 86 to 94°]"}, "shortest_distances_of_other_pairs_Å": {"Y–Y": 3.84}, "lowest_mixture_of_other_formulas": [{"formula": "YS", "space_group": "Fm-3m", "share_of_atoms": 0.667, "formation_energy_eV_per_atom": -2.264, "structure_is_from": "the Materials Project"}, {"formula": "YBi", "space_group": "Fm-3m", "share_of_atoms": 0.333, "formation_energy_eV_per_atom": -1.128, "structure_is_from": "the Materials Project"}], "energy_above_that_mixture_meV_per_atom": 67}, "notes_on_the_results": {"notes": ["Through its 6 S, Y1 shares edges with 12 Y, and corners with 6 Y (Y–S–Y 179°). Through its 3 S, Y2 shares edges with 3 Y, and corners with 9 Y (Y–S–Y 94 to 179°). That count leaves out Bi.", "No lower state came from starting with parallel or opposed spins."]}, "run_times": {"relaxation_and_ground_state": ["The learned potential PET-MAD, first guess at the structure, which DFT may not use (6 atoms): 12 s on 4 vCPUs (AMD EPYC).", "r²SCAN single point, 8 runs: from 5 s (6 atoms, 243 k-points, light settings) to 14 s (12 atoms, 144 k-points, spin-polarised, light settings) on 4 vCPUs (AMD EPYC), summing to 72 s.", "r²SCAN single point, 2 runs (12 atoms, 144 k-points, spin-polarised, light settings): 10 to 12 s each on 16 vCPUs (AMD EPYC).", "r²SCAN relaxation (6 atoms, 243 k-points, 5 steps): 10 s on 4 vCPUs (AMD EPYC).", "r²SCAN single point with band energies (6 atoms, 400 k-points, bands at 206 k-points): 13 s on 4 vCPUs (AMD EPYC).", "r²SCAN single point with density of states (6 atoms, 144 k-points, 1,152-point k-mesh for the density of states): 11 s on 4 vCPUs (AMD EPYC).", "r²SCAN+SOC single point with density of states (6 atoms, 144 k-points, 1,152-point k-mesh for the density of states): 13 s on 16 vCPUs (AMD EPYC).", "Together these used 17 vCPU-minutes."]}}